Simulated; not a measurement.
{"formula": "ScTi2ZnN", "space_group": "P4/mmm", "property": "magnetic ordering temperature, exchange couplings and magnons", "method": {"name": "r²SCAN linear response, with a classical Monte Carlo", "program": "The DFT code and UppASD 6.0.2"}, "notes": ["The spins are turned slightly, with all the electrons free to relax, and the energy is mapped on E = −Σ J e·e over pairs of unit vectors, so a positive J favours parallel spins.", "The model leaves out anisotropy, which can hold a collinear order against a small gain.", "The Curie–Weiss temperature is much rougher than an ordering temperature, and can have the wrong sign where couplings compete.", "A coupling's neighbours are the number of such pairs that an atom of its first site has, on average."], "caution": "Some of these results are doubtful; see the notes after them.", "values": {"neel_temperature_K": 49, "mean_field_temperature_K": 67, "curie_weiss_temperature_K": -3.5, "model_keeps_the_order": false, "magnon_bandwidth_meV": null, "mean_spins_with_what_they_induce_μB": {"Ti": 0.33}, "chief_couplings": [{"pair": "Ti–Ti", "distance_Å": 2.91, "neighbours": 4, "spins": "parallel", "J_meV": 0.14}, {"pair": "Ti–Ti", "distance_Å": 4.11, "neighbours": 4, "spins": "parallel", "J_meV": -0.99}, {"pair": "Ti–Ti", "distance_Å": 4.34, "neighbours": 2, "spins": "opposed", "J_meV": -3.17}, {"pair": "Ti–Ti", "distance_Å": 5.22, "neighbours": 8, "spins": "opposed", "J_meV": 0.17}, {"pair": "Ti–Ti", "distance_Å": 5.81, "neighbours": 4, "spins": "parallel", "J_meV": 1.6}, {"pair": "Ti–Ti", "distance_Å": 5.98, "neighbours": 4, "spins": "opposed", "J_meV": -1.12}, {"pair": "Ti–Ti", "distance_Å": 5.98, "neighbours": 4, "spins": "opposed", "J_meV": 0.43}, {"pair": "Ti–Ti", "distance_Å": 6.5, "neighbours": 8, "spins": "parallel", "J_meV": 0.5}, {"pair": "Ti–Ti", "distance_Å": 8.22, "neighbours": 2, "spins": "parallel", "J_meV": -0.34}, {"pair": "Ti–Ti", "distance_Å": 8.22, "neighbours": 2, "spins": "parallel", "J_meV": 0.15}]}, "structure": {"cell": {"a": 4.11, "c": 4.338}, "sites": [["Sc", "1a", 0, 0, 0], ["Ti", "2e", 0, 0.5, 0.5], ["Zn", "1c", 0.5, 0.5, 0], ["N", "1b", 0, 0, 0.5]], "relaxed_in": "r²SCAN", "starting_structure": "a calculated one from the Alexandria database"}, "ground_state": {"method": "r²SCAN", "program": "dft", "energy_above_hull_meV_per_atom": 45, "magnetic_order": "antiferromagnetic"}, "notes_on_the_results": {"notes": ["No d or f shell in it has a moment of over 0.25 μB, so the model takes the atoms with the largest moments for its spins. Such moments needn't act as rigid spins, so its temperatures may be far off.", "In this calculation it is a metal.", "All of one atom's couplings add up to: Ti +16.7 meV. In such a sum each counts as positive where it favours this order. The model fades them out between 12 and 24 Å, and each sum is of the faded ones, though the chief couplings are given whole. In the model, parallel spins lie 8.8 meV per spin above this order, with the structure held.", "Cooled in UppASD, the model ends in a spiral or canted state, 0.02 meV per spin below this order. That gain is 0.3% of the cooled state's energy. In that state the Ti–Ti pairs at 4.11 Å that are parallel in this order have a mean cosine of +0.74, and the Ti–Ti pairs at 5.98 Å that are opposed in this order have a mean cosine of −0.74.", "In a classical Monte Carlo (UppASD) the cooled state orders at 49 K, against 67 K in mean field. That state isn't the collinear order that was calculated, but is nearly level with it and has no net moment either, so its temperatures are taken for the crystal's. Moments this small change their size as they turn, which the model leaves out, so the temperatures may be wrong by a factor of two or more. Couplings that oppose this order cancel 48% of those that favour it. The Monte Carlo's figure is sensitive to errors in that share.", "The response is on a k-mesh of 576 points, with a smearing of 0.1 eV.", "A metal's distant couplings converge slowly. In our test on 142 metals of up to 16 atoms, by the force theorem, a k-mesh 1.5 times as fine, with the couplings faded out by 36 Å, changed the mean-field temperature by a median 1%. It changed those stiffnesses and magnon speeds that we would give as values by a median 3%, and one in ten by over 14%, and it reversed the order's stability against small turns in 9 of the metals.", "The remaining notes are on the crystal's structure and ground state.", "Only some starts reach its moments, and DFT often gives such a metal moments that the real one lacks, so this one's may not be real."]}, "run_times": {"this_property": ["r²SCAN single point (10 atoms, 100 k-points, spin-polarised, light settings): 6 s on 4 vCPUs (AMD EPYC).", "r²SCAN single point with exchange couplings (10 atoms, 576 k-points, spin-polarised): 24 min on 8 vCPUs (Intel Xeon).", "UppASD, classical Heisenberg Monte Carlo temperature scan with the model's ground state (4 spins and 3,164 couplings per cell, supercells of some thousands of spins): 6.7 min on 4 vCPUs (AMD EPYC).", "Together these used 3.7 vCPU-hours."]}}